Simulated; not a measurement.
{"property": "hyperfine couplings of a paramagnetic defect, as ESR and ENDOR would see them", "host": "polar orthorhombic HfO₂", "formula": "HfO2", "defect": "Y on a site of Hf next to an interstitial H", "symbol": "Y_Hf–H_i", "charge": -1, "spin_S": "1/2", "method": "Every coupling is calculated by DFT, and not measured, in the plane-wave PAW program VASP 6.6.1 (a patched build), with the tensors as in Szász, Hornos, Marsman and Gali (Phys. Rev. B 88, 075202). Each is under its method's name: the screened hybrid HSE06; DD-PBE0, an unscreened hybrid with a share of 1/ε∞ = 0.212 of exact exchange (with ε∞ from r²SCAN in our DFT code); the meta-GGA r²SCAN; or the GGA PBEsol. With less exact exchange a trapped carrier tends to spread further. The cell has 144 sites, on r²SCAN's lattice from our DFT code, with the Γ point alone, a cutoff of 400 eV and the PAW files H, Hf_sv, O and Y_sv. The starting structure and the spin came from an earlier search over sites, shapes and spins, in r²SCAN and HSE06 in our DFT code. HSE06 relaxed it at that spin, aiming at forces under 0.05 eV/Å. Each method was then made self-consistent at that one structure and spin, from HSE06's orbitals. The contact term includes VASP's perturbative term for the core's polarisation at O, which VASP finds with a GGA's potential in every method. It leaves out the frozen core's polarisation at Hf and Y. No quadrupole coupling is given for Hf, as the field gradient there depends too much on the PAW file or on spin–orbit coupling. The calculation is scalar-relativistic, with no spin–orbit coupling, and so has no g shift and no orbital term. It has no vibrations either. Nuclear spins, moments and abundances are from EasySpin's table, after Stone (IAEA INDC(NDS)-0658 and 0650).", "lab_check": "For nuclei other than transition-metal guests' own, the method passed its check against 73 measured couplings of 45 centres: HSE06's median error in a coupling's size was 7%, with 65 within 30%. DD-PBE0's was 7%, r²SCAN's 10% and PBEsol's 19%. HSE06's median error in 16 measured quadrupole couplings' sizes was 8%, and 58 of 71 centres had the point group of their source's model. Signs weren't checked, and many of the measured values were read from abstracts or from others' tables. Another 8 measured centres have no finished calculation.", "known_error": "In tests in HSE06 on a few centres, the largest coupling of the atom with the most spin changed by up to 7% in a cell twice as large (5 centres, in SiC, AlN, Si₃N₄ and HfO₂), by up to 3% with a higher cutoff and finer grids (9 centres), and by under 1% when relaxed further (10). In the first two of those tests, weaker couplings changed by up to 11% and 6%. All of those were at the Γ point. For five more centres in smaller cells of InGaZnO₄, In₂O₃ and ZnO, three of them at a mean-value point, the higher cutoff and finer grids changed none by over 4%. In narrower gaps the spin reaches further, and the errors are larger: for Se⁺ in Si, in PBEsol, 512 sites on a mesh changed the nearest Si's coupling by about 20%, and a weaker one by over a factor of two. Each PAW file was tested on a few small radicals or free ions, against all-electron X2C in PySCF in the same functional, with the coupling's operator by our own code. Each isotope below has VASP's error in a for the worst test with s-like spin, and for the worst with pure p or d spin, whose a comes from polarisation alone, where there was such a test. Those errors are percentages of the all-electron HSE06 value, and a positive one lies on the side away from zero. With p or d spin, much of r²SCAN's and PBEsol's difference from HSE06 in a is this error in the core's treatment, so b and the atoms' spins compare the functionals more fairly. The field gradients weren't tested in that way. Quadrupole couplings of B, Zn, Ga, Ge and In may be somewhat off. Searching 61 defects again, with three times the random moves, found a lower state at 7 of their 183 stable charges (4%).", "definitions": "Couplings are for H = S·A·I, with the state's whole spin S, and include the sign of the isotope's magnetic moment. The isotropic part a is the contact term. The axial part b is half of the dipolar principal value of largest size, so an axial tensor has a + 2b along its axis and a − b across it. At g = 2, 28.0 MHz splits a line by 1 mT. Vzz is the electric field gradient's principal value of largest size, and η is |Vxx − Vyy|/|Vzz|. In the methods other than HSE06, b and Vzz are from the principal values whose axes lie nearest to HSE06's. An atom's spin is the net spin, in electrons, of all the space that is nearer to it than to any other atom, so a vacancy's is shared among its neighbours. The parts by angular momentum are those within its PAW sphere, which misses much of a diffuse orbital and can take in some of a neighbour's. Places are in Å from the defect's middle. They and the axes are in the Cartesian frame of the primitive cell below. A small v is a vacancy.", "notes": ["In the search this charge was never the lowest, at any Fermi level in the gap, so it would be seen only out of equilibrium, as after light or irradiation.", "In the search for starts this host's cell held electrons even around isovalent Zr, so a weakly held electron may be partly the host's own."], "structure_in_HSE06": {"in_words": "One Y lies on a 7-fold site of Hf, with 7 O at 2.19 to 2.36 Å and 1 H at 2.39 Å. One H lies between the sites, with 1 O at 1.53 Å. Those two atoms are 2.39 Å apart.", "atoms_as_element_x_y_z_spin": ["Y -0.15 -1.18 -0.14 0.00", "H 0.15 1.18 0.14 0.47", "O 0.82 0.55 -1.08 0.27", "Hf 0.18 1.52 2.30 0.06", "O 1.31 -2.22 1.14 0.00", "O -1.97 -0.12 -0.96 0.00", "O -1.29 -2.61 -1.50 0.00", "O -0.73 -0.21 1.85 0.04", "O -1.44 2.54 1.08 0.04", "O -1.44 -2.59 1.14 0.00", "O 1.29 2.96 1.08 0.04", "O 1.48 -2.23 -1.49 0.00", "O 1.93 0.51 1.59 0.02", "Hf 2.48 1.56 -0.20 -0.01", "O -1.20 2.51 -1.47 0.00", "O 1.41 2.91 -1.47 0.00", "Hf -0.16 3.86 -0.19 0.00", "Hf 0.18 1.55 -2.78 0.01"]}, "spin_on_all_atoms_by_element": {"HSE06": {"H": 0.47, "Hf": 0.09, "O": 0.45, "Y": 0.0}, "DD-PBE0": {"H": 0.47, "Hf": 0.09, "O": 0.45, "Y": 0.0}, "r²SCAN": {"H": 0.47, "Hf": 0.09, "O": 0.45, "Y": 0.0}, "PBEsol": {"H": 0.43, "Hf": 0.12, "O": 0.46, "Y": 0.0}}, "isotopes": {"¹H": {"I": "1/2", "γ/2π_MHz/T": 42.577, "natural_abundance_percent": 99.9885, "tests_on_radicals": {"with s-like spin": {"all_electron_a_in_HSE06_MHz": 1440, "VASP's_error_percent": {"HSE06": 0, "r²SCAN": 1, "PBEsol": 0}}}}, "⁸⁹Y": {"I": "1/2", "γ/2π_MHz/T": -2.095, "natural_abundance_percent": 100.0, "tests_on_radicals": {"with pure d spin": "none", "with s-like spin": {"all_electron_a_in_HSE06_MHz": -782, "VASP's_error_percent": {"HSE06": 3, "r²SCAN": 4, "PBEsol": 3}}, "VASP's_error_in_b_in_HSE06_percent": 8}}, "¹⁷O": {"I": "5/2", "γ/2π_MHz/T": -5.774, "Q_barn": -0.0256, "natural_abundance_percent": 0.038, "tests_on_radicals": {"with s-like spin": {"all_electron_a_in_HSE06_MHz": -275, "VASP's_error_percent": {"HSE06": 3, "r²SCAN": 15, "PBEsol": 6}}, "with pure p spin": {"all_electron_a_in_HSE06_MHz": -58.8, "VASP's_error_percent": {"HSE06": 5, "r²SCAN": 69, "PBEsol": 19}}, "VASP's_error_in_b_in_HSE06_percent": 2}}, "¹⁷⁷Hf": {"I": "7/2", "γ/2π_MHz/T": 1.728, "Q_barn": 3.37, "natural_abundance_percent": 18.6, "tests_on_radicals": {"with pure d spin": "none", "with s-like spin": {"all_electron_a_in_HSE06_MHz": 511, "VASP's_error_percent": {"HSE06": 10, "r²SCAN": 10, "PBEsol": 12}}, "VASP's_error_in_b_in_HSE06_percent": -7}}}, "about_the_shells": "No symmetry was imposed on the runs. The approximate point group has those of the crystal's operations that keep the nearby atoms within 0.07 Å (0.2 Å in a flexible network, if its bonds match), and the main spins and their couplings within 15%, in HSE06 or on a mesh if one was run. Spins and tensors are averaged over it, since the supercell and its k-point often have less symmetry than the defect. Where they split like nuclei by more than that, the group found is too low. A shell is the nuclei of one element that lie about as far from the defect's middle and whose principal values match within about 5% of the largest, by symmetry or by chance. Its values are their mean, and its place, neighbours and axis are those of one of them. Only the defect's own atoms, those with the most spin and the most strongly coupled are given, and none that lies nearly as close to the defect's image in the next cell. The values are for one frozen structure, whose spin can be gathered on fewer atoms than ESR finds. A real centre that hops or tunnels between like distortions shows their average, and one on another of the host's sites may differ.", "approximate_point_group": "C1", "shells": [{"nucleus": "¹H", "count": 1, "role": "the defect's own and the one with the most spin in HSE06", "place_Å": "0.15 1.18 0.14", "neighbours": "1 O at 1.53 Å, 2 Hf at 2.18 to 2.39 Å and 1 Y at 2.39 Å", "spin_on_each_atom": {"HSE06": 0.473, "DD-PBE0": 0.469, "r²SCAN": 0.466, "PBEsol": 0.43}, "spin_in_its_sphere_in_HSE06": {"s": 0.203, "p": 0.006}, "isotropic_a_MHz": {"HSE06": 781, "DD-PBE0": 773, "r²SCAN": 812, "PBEsol": 682}, "axial_b_MHz": {"HSE06": 7.84, "DD-PBE0": 7.76, "r²SCAN": 7.77, "PBEsol": 7.35}, "principal_values_in_HSE06_MHz": [796, 774, 771], "axis_of_b_in_HSE06": "-0.02 0.22 0.98"}, {"nucleus": "⁸⁹Y", "count": 1, "role": "the defect's own", "place_Å": "-0.15 -1.18 -0.14", "from_the_nearest_atom_with_the_most_spin_Å": 2.39, "neighbours": "7 O at 2.19 to 2.36 Å and 1 H at 2.39 Å", "spin_on_each_atom": {"HSE06": -0.004, "DD-PBE0": -0.004, "r²SCAN": -0.004, "PBEsol": -0.002}, "spin_in_its_sphere_in_HSE06": {"s": -0.001, "p": -0.004, "d": -0.006, "f": 0.001}, "isotropic_a_MHz": {"HSE06": 4.98, "DD-PBE0": 4.79, "r²SCAN": 5.34, "PBEsol": 3.66}, "axial_b_MHz": {"HSE06": 0.09, "DD-PBE0": 0.09, "r²SCAN": 0.07, "PBEsol": 0.07}, "principal_values_in_HSE06_MHz": [5.16, 4.94, 4.83], "axis_of_b_in_HSE06": "-0.15 0.48 0.86"}, {"nucleus": "¹⁷O", "count": 1, "place_Å": "0.82 0.55 -1.08", "from_the_nearest_atom_with_the_most_spin_Å": 1.53, "neighbours": "1 H at 1.53 Å, 2 Hf at 2.07 to 2.14 Å and 1 Y at 2.19 Å", "spin_on_each_atom": {"HSE06": 0.269, "DD-PBE0": 0.267, "r²SCAN": 0.265, "PBEsol": 0.244}, "spin_in_its_sphere_in_HSE06": {"s": 0.016, "p": 0.221}, "isotropic_a_MHz": {"HSE06": -128, "DD-PBE0": -124, "r²SCAN": -138, "PBEsol": -103}, "core's_part_of_a_in_HSE06_MHz": 36.6, "axial_b_MHz": {"HSE06": -44.2, "DD-PBE0": -43.9, "r²SCAN": -43.6, "PBEsol": -38.9}, "principal_values_in_HSE06_MHz": [-216, -83.9, -83.5], "axis_of_b_in_HSE06": "-0.46 0.45 0.76", "quadrupole_coupling_eQVzz/h_MHz": {"HSE06": -3.95, "DD-PBE0": -3.95, "r²SCAN": -3.99, "PBEsol": -3.84}, "η_in_HSE06": 0.39}, {"nucleus": "¹⁷⁷Hf", "count": 1, "place_Å": "0.18 1.52 2.30", "from_the_nearest_atom_with_the_most_spin_Å": 2.18, "neighbours": "7 O at 2.01 to 2.27 Å and 1 H at 2.18 Å", "spin_on_each_atom": {"HSE06": 0.062, "DD-PBE0": 0.063, "r²SCAN": 0.062, "PBEsol": 0.07}, "spin_in_its_sphere_in_HSE06": {"s": 0.001, "p": 0.004, "d": 0.065}, "isotropic_a_MHz": {"HSE06": 21.9, "DD-PBE0": 21.6, "r²SCAN": 19.1}, "axial_b_MHz": {"HSE06": 7.98, "DD-PBE0": 8.06, "r²SCAN": 7.68, "PBEsol": 8.1}, "principal_values_in_HSE06_MHz": [37.8, 14.2, 13.6], "axis_of_b_in_HSE06": "0.02 0.22 0.97"}, {"nucleus": "¹⁷O", "count": 1, "place_Å": "-1.44 2.54 1.08", "from_the_nearest_atom_with_the_most_spin_Å": 2.29, "neighbours": "4 Hf at 2.10 to 2.27 Å and 1 H at 2.29 Å", "spin_on_each_atom": {"HSE06": 0.037, "DD-PBE0": 0.038, "r²SCAN": 0.038, "PBEsol": 0.04}, "spin_in_its_sphere_in_HSE06": {"s": 0.003, "p": 0.027}, "isotropic_a_MHz": {"HSE06": -25.2, "DD-PBE0": -24.7, "r²SCAN": -27.9, "PBEsol": -21.4}, "core's_part_of_a_in_HSE06_MHz": 4.38, "axial_b_MHz": {"HSE06": -6.0, "DD-PBE0": -6.04, "r²SCAN": -6.21, "PBEsol": -6.08}, "principal_values_in_HSE06_MHz": [-37.2, -19.2, -19.2], "axis_of_b_in_HSE06": "-0.62 0.63 0.47", "quadrupole_coupling_eQVzz/h_MHz": {"HSE06": -1.34, "DD-PBE0": -1.34, "r²SCAN": -1.35, "PBEsol": -1.32}, "η_in_HSE06": 0.42}, {"nucleus": "¹⁷O", "count": 1, "place_Å": "1.29 2.96 1.08", "from_the_nearest_atom_with_the_most_spin_Å": 2.32, "neighbours": "4 Hf at 2.12 to 2.25 Å and 1 H at 2.32 Å", "spin_on_each_atom": {"HSE06": 0.043, "DD-PBE0": 0.043, "r²SCAN": 0.043, "PBEsol": 0.048}, "spin_in_its_sphere_in_HSE06": {"s": 0.002, "p": 0.033}, "isotropic_a_MHz": {"HSE06": -19.2, "DD-PBE0": -18.8, "r²SCAN": -21.8, "PBEsol": -16.1}, "core's_part_of_a_in_HSE06_MHz": 5.57, "axial_b_MHz": {"HSE06": -7.22, "DD-PBE0": -7.27, "r²SCAN": -7.43, "PBEsol": -7.55}, "principal_values_in_HSE06_MHz": [-33.7, -12.0, -12.0], "axis_of_b_in_HSE06": "0.34 0.78 0.53", "quadrupole_coupling_eQVzz/h_MHz": {"HSE06": -1.38, "DD-PBE0": -1.38, "r²SCAN": -1.37, "PBEsol": -1.35}, "η_in_HSE06": 0.61}, {"nucleus": "¹⁷O", "count": 1, "place_Å": "-0.73 -0.21 1.85", "from_the_nearest_atom_with_the_most_spin_Å": 2.37, "neighbours": "2 Hf at 2.01 to 2.04 Å and 1 Y at 2.29 Å", "spin_on_each_atom": {"HSE06": 0.04, "DD-PBE0": 0.04, "r²SCAN": 0.04, "PBEsol": 0.044}, "spin_in_its_sphere_in_HSE06": {"s": 0.002, "p": 0.03}, "isotropic_a_MHz": {"HSE06": -14.3, "DD-PBE0": -13.9, "r²SCAN": -17.0, "PBEsol": -11.1}, "core's_part_of_a_in_HSE06_MHz": 5.04, "axial_b_MHz": {"HSE06": -6.54, "DD-PBE0": -6.59, "r²SCAN": -6.68, "PBEsol": -6.67}, "principal_values_in_HSE06_MHz": [-27.4, -7.85, -7.69], "axis_of_b_in_HSE06": "-0.16 -0.33 0.93", "quadrupole_coupling_eQVzz/h_MHz": {"HSE06": 1.06, "DD-PBE0": 1.04, "r²SCAN": 0.97, "PBEsol": 0.96}, "η_in_HSE06": 0.74}, {"nucleus": "¹⁷⁷Hf", "count": 1, "place_Å": "-2.45 3.87 2.35", "from_the_nearest_atom_with_the_most_spin_Å": 4.35, "neighbours": "7 O at 2.03 to 2.26 Å", "spin_on_each_atom": {"HSE06": 0.005, "DD-PBE0": 0.006, "r²SCAN": 0.006, "PBEsol": 0.007}, "spin_in_its_sphere_in_HSE06": {"p": 0.001, "d": 0.005}, "isotropic_a_MHz": {"HSE06": 17.8, "DD-PBE0": 18.3, "r²SCAN": 18.4, "PBEsol": 21.3}, "axial_b_MHz": {"HSE06": 0.89, "DD-PBE0": 0.91, "r²SCAN": 0.86, "PBEsol": 1.05}, "principal_values_in_HSE06_MHz": [19.6, 17.1, 16.8], "axis_of_b_in_HSE06": "-0.45 0.70 0.55"}], "agreement_between_methods": {"about": "Each is against HSE06. The overlap is 1 − Σ|s − s′|/Σ(|s| + |s′|) over all atoms, and is 1 where their spins are the same. The counts and the mean are over the shells above that have a principal value of 5 MHz or more in HSE06, and the mean is of the changes' sizes, in the principal value whose axis lies nearest to that of HSE06's largest. DD-PBE0 has nearly HSE06's share of exact exchange in this host, so their agreement is little test.", "DD-PBE0": {"overlap_of_the_atoms'_spins": 0.99, "shells_with_the_same_sign_of_a": "8 of 8", "same_strongest_shell": true, "mean_change_in_the_largest_principal_value_percent": 2}, "r²SCAN": {"overlap_of_the_atoms'_spins": 0.99, "shells_with_the_same_sign_of_a": "8 of 8", "same_strongest_shell": true, "mean_change_in_the_largest_principal_value_percent": 7}, "PBEsol": {"overlap_of_the_atoms'_spins": 0.93, "shells_with_the_same_sign_of_a": "8 of 8", "same_strongest_shell": true, "mean_change_in_the_largest_principal_value_percent": 13}}, "host_crystal": {"space_group": "Pca2_1", "primitive_cell_Å": ["0.0000 5.0301 0.0000", "0.0000 0.0000 5.0588", "5.2461 0.0000 0.0000"], "supercell_matrix": [[-2, 1, -1], [1, -2, -1], [-1, -2, 1]], "nearest_image_Å": 12.4}, "run_times": ["a rough start in PBEsol or PBEsol+U, an HSE06 relaxation, and the couplings in HSE06 and then in the three other methods, in VASP (145 atoms): 6,707 s on 16 vCPUs (AMD EPYC)."]}